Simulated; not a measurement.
{"formula": "Sr2ZnTeO6", "space_group": "C2/m", "property": "spin–orbit splittings at the band edges", "method": {"name": "r²SCAN with spin–orbit coupling", "program": "dft", "known_error": "In our tests on 11 semiconductors with no atom heavier than tellurium, r²SCAN's split-off energies were typically 5% under the measured ones (in Carrier and Wei, arXiv:cond-mat/0403409), while its gaps are usually too narrow, and its spin splittings have had only one test against measurement (Sakano et al., arXiv:1205.3005)."}, "notes": ["The bands, and so the gap, were made self-consistent with spin–orbit coupling, with no atom moved.", "The crystal has an inversion, which with time reversal keeps every level twofold, so no band's spins are split.", "The remaining notes are on the crystal's structure and ground state.", "The gap of an oxide of Zn, Cd, In or tetravalent Sn in r²SCAN is often half the real one."], "structure": {"cell": {"a": 9.71, "b": 5.612, "c": 5.671, "beta": 125.55}, "sites": [["Sr", "4i", 0.2501, 0, 0.7473], ["Zn", "2a", 0, 0, 0], ["Te", "2d", 0, 0.5, 0.5], ["O", "4i", 0.2598, 0, 0.2032], ["O", "8j", 0.03, 0.2588, 0.292]], "relaxed_in": "r²SCAN", "starting_structure": "a calculated one from the Open Quantum Materials Database"}, "values": {"r²SCAN_gap_without_the_coupling_eV": 2.42, "r²SCAN_gap_with_the_coupling_eV": 2.42, "valence_top_at": "Γ", "conduction_bottom_at": "Γ", "valence_spin_splitting_meV": 0, "valence_spin_splitting_coefficient_α_eV_Å": 0, "conduction_spin_splitting_meV": 0, "conduction_spin_splitting_coefficient_α_eV_Å": 0}, "measured": ["Measured: band gap 4.14 eV (powder, 298 K, diffuse reflectance)."], "ground_state": {"method": "r²SCAN", "program": "dft", "energy_above_hull_meV_per_atom": 6, "magnetic_order": "none"}, "notes_on_the_results": {"notes": ["Without the coupling, neither edge is a threefold level that lies clear of the other bands, so no split-off energy is given."]}, "run_times": {"this_property": ["r²SCAN+SOC single point with band energies (10 atoms, 4×4×4 k-mesh, with a search for the band edges): 92 s on 16 vCPUs (Intel Xeon)."]}}